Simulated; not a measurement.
{"formula": "NaNdO2", "space_group": "I4_1/amd", "property": "surface energy and band edges", "of": {"face": "(1 0 1)", "termination": "Na, with O at 0.13 Å beneath it as cut"}, "method": {"name": "r²SCAN on a slab, with HSE06 for the band edges that are marked so", "program": "our DFT code", "known_error": "In our tests on ten faces, ionisation energies were on average 0.4 eV off in HSE06 and 0.8 in r²SCAN, and up to 1.1 and 1.7 too low (MgO), and seven faces' affinities 0.3 and 0.4 eV off on average, and up to 0.9 and 1.2; the surface energy is untested."}, "notes": ["The band edges are the crystal's own, and leave out the face's states in the gap.", "The cut breaks 14.1 Na–O (2.40 to 3.07 Å) and 7.1 Nd–O (2.40 Å) bonds per nm², for the two new faces together.", "The band edges leave out the 4f levels of Nd, which may really lie in the gap and set the ionisation energy or the affinity.", "The slab is bare and stoichiometric. A learned potential (PET-OMat) chose its cut and starting positions, from which r²SCAN relaxed it, with its middle held. A reconstruction may have been missed.", "The remaining notes are on the crystal's structure and ground state.", "Nd is calculated as trivalent, with its 4f electrons held in the core, so their moment and levels are left out. Its PAW file is pslibrary's, regenerated with an added f projector that was set by agreement with VASP.", "The gap in r²SCAN is usually too narrow, but the 4f levels that are left out, above all Pr's and Tb's, can really lie inside a wide gap, and make the real one narrower still."], "caution": "Some of these results are doubtful; see the notes after them.", "values": {"surface_energy_J_per_m2": 0.77, "ionisation_energy_eV": 4.77, "electron_affinity_eV": 0.73, "ionisation_energy_hse06_eV": 5.45, "electron_affinity_hse06_eV": 0.52, "gap_at_face_eV": 3.69, "empty_surface_states_below_conduction_bottom_eV": 0.35, "tensile_surface_stress_averaged_over_directions_N_per_m": 0.3, "outer_atoms_move_out_from_slab_middle_A": {"Na": -0.11}}, "structure": {"origin_choice": 2, "cell": {"a": 4.748, "c": 10.958}, "sites": [["Na", "4a", 0, 0.75, 0.125], ["Nd", "4b", 0, 0.25, 0.375], ["O", "8e", 0, 0.25, 0.1552]], "relaxed_in": "r²SCAN", "starting_structure": "a calculated one from the Materials Project", "slab": {"atoms": 40, "thickness_A": 21.8, "surface_cell": {"a": 4.75, "b": 6.43, "gamma": 111.7}}}, "ground_state": {"method": "r²SCAN", "program": "our DFT code", "energy_above_hull_meV_per_atom": 0, "magnetic_order_without_4f_moments": "none"}, "notes_on_the_results": {"notes": ["The lowest of the face's empty states lies only 1.08 eV under the vacuum level, and so may reach well outside the face.", "The remaining notes are on the crystal's structure and ground state.", "Learned potentials relaxed some other structures of this formula and put them higher, and DFT didn't calculate them, so one may still be lower."]}, "run_times": {"this_property": ["The learned potential PET-OMat, first guess at the structure, which DFT may not use (8 atoms): 8 s on 4 vCPUs (AMD EPYC).", "The learned potential PET-OMat, screening and relaxations of candidate slabs, 3 runs (at most 128 atoms): from 38 s (1 face) to 6.3 min (12 faces) on 16 vCPUs, summing to 8.0 min.", "Our DFT code, r²SCAN relaxation in a fixed cell, 2 runs (cell with vacuum): 33 s (40 atoms, 8 k-points, 5 steps) and 49 s (24 atoms, 16 k-points, 6 steps) on 4 vCPUs.", "Our DFT code, r²SCAN relaxation in a fixed cell, 4 runs (cell with vacuum): from 13 s (24 atoms, 16 k-points, 5 steps) to 36 s (64 atoms, 8 k-points, 5 steps) on 16 vCPUs (AMD EPYC), summing to 86 s.", "Our DFT code, r²SCAN single point, 10 runs: from 7 s (8 atoms, 150 k-points) to 74 s (24 atoms, 25 k-points, cell with vacuum) on 4 vCPUs, summing to 3.9 min.", "Our DFT code, r²SCAN single point, 2 runs (cell with vacuum): 16 s (40 atoms, 25 k-points) and 23 s (64 atoms, 10 k-points) on 16 vCPUs (AMD EPYC).", "Our DFT code, r²SCAN single point with band energies, 3 runs (cell with vacuum): from 18 s (32 atoms, 25 k-points, bands at 28 k-points) to 52 s (64 atoms, 10 k-points, bands at 18 k-points) on 16 vCPUs (AMD EPYC), summing to 98 s.", "Our DFT code, r²SCAN single point with band energies (8 atoms, 75 k-points, bands at 1 k-point): 6 s on 4 vCPUs (AMD EPYC).", "Our DFT code, HSE06 single point with band energies (8 atoms, 75 k-points, bands at 2 k-points): 25 s on 16 vCPUs (AMD EPYC).", "Our DFT code, HSE06 single point, 3 runs (cell with vacuum): from 66 s (24 atoms, 9 k-points) to 6.9 min (40 atoms, 6 k-points) on 16 vCPUs (AMD EPYC), summing to 11 min.", "Together these used 6.4 vCPU-hours.", "These runs were for 3 cuts of its faces together."]}}